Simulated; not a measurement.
{"formula": "PdSe2Cl6", "space_group": "C2/c", "property": "effective masses", "method": {"name": "r²SCAN+rVV10 without spin–orbit coupling or phonons, as the bare bands' conductivity masses, averaged over each edge's carriers at 300 K", "program": "The DFT code and BoltzTraP2 26.3.1"}, "notes": ["A carrier's mass is the harmonic mean over directions.", "The distance to the next band is the least at one k-point, among the states within 0.1 eV of the edge.", "Coordinates of k are in the reciprocal axes of the conventional cell."], "caution": "Some of these results are doubtful; see the notes after them.", "values": {"electron_mass_mₑ": 1.2, "electron_masses_by_direction_mₑ": {"along c": 0.52, "normal to the bc plane": 1.9, "along b": 43}, "electron_density_of_states_mass_mₑ": 3.6, "effective_density_of_conduction_states_at_300_K_per_cm3": 1.7e+20, "conduction_bottom_at": "near k = (0.66, 0.07, −0.49)", "distance_to_the_next_conduction_band_eV": 0.0, "hole_mass_mₑ": 7.1, "hole_masses_by_direction_mₑ": {"along b": 5.0, "along c": 5.6, "normal to the bc plane": 22}, "hole_density_of_states_mass_mₑ": 10, "effective_density_of_valence_states_at_300_K_per_cm3": 8.2e+20, "valence_top_at": "near k = (0.65, 0.33, 0.33)", "distance_to_the_next_valence_band_eV": 0.0}, "structure": {"cell": {"a": 16.461, "b": 8.273, "c": 7.043, "beta": 99.9}, "sites": [["Pd", "4e", 0, 0.1726, 0.25], ["Se", "8f", 0.1063, 0.1763, 0.0535], ["Cl", "8f", 0.0812, 0.1717, 0.5533], ["Cl", "8f", 0.1075, 0.4397, 0.0195], ["Cl", "8f", 0.2234, 0.1458, 0.2434]], "relaxed_in": "r²SCAN+rVV10", "starting_structure": "a measured one from the Crystallography Open Database"}, "ground_state": {"method": "r²SCAN+rVV10", "program": "dft", "energy_above_hull_meV_per_atom": 11, "magnetic_order": "none"}, "notes_on_the_results": {"notes": ["HSE06 puts the valence top at zone-boundary point k = (0.5, 0.5, 0), so the holes' masses may differ from these.", "The remaining notes are on the crystal's structure and ground state.", "In our tests on crystals of molecules, so narrow a gap in r²SCAN+rVV10 was typically 25 to 40% narrower than HSE06's."], "on_the_method": {"known_error": "We have no test on crystals of molecules or on bands as narrow as its holes', whose masses depend strongly on the functional, and whose real carriers often hop as small polarons."}}, "run_times": {"this_property": ["r²SCAN+rVV10 single point with band energies, 6 runs (18 atoms, 24 k-points): from 11 s (bands at 37 k-points) to 35 s (bands at 320 k-points) on 16 vCPUs (AMD EPYC), summing to 2.5 min.", "r²SCAN+rVV10 single point with band energies (18 atoms, 24 k-points, bands at 2 k-points): 11 s on 4 vCPUs (AMD EPYC).", "BoltzTraP2, band interpolation and Boltzmann transport (18 atoms, 8 bands, 635 irreducible k-points): 21 s on 4 vCPUs (AMD EPYC).", "Together these used 42 vCPU-minutes."]}}